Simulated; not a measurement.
{"formula": "MgHfN2", "space_group": "Pnma", "property": "phonon spectrum", "method": {"name": "harmonic phonons by finite displacements in r²SCAN", "program": "The DFT code for the forces and phonopy 4.13 for the interpolation, with our own scripts for the force constants and sums", "known_error": "In our tests of r²SCAN on insulators without moments, the highest optical frequency at Γ, without any longitudinal shift, was typically 1.3% from the measured one (91 crystals) and the entropy at 298 K 1.2% (62), with nine in ten within about 6 and 4%, but one soft polar mode was 30% too low."}, "notes": ["The force constants are from frozen waves at 8 distinct wavevectors, on a superlattice that is at least 8 Å across.", "The LO–TO splitting is from Born charges and ε∞ found by perturbation theory with r²SCAN.", "The optical frequencies at Γ are without the shift of the longitudinal modes.", "On a superlattice under 10 Å across the displacements may be off by 5% or more, since it has few of the long waves on which they rest.", "The sums over the modes are given whether or not the crystal survives to each temperature, and leave out anharmonicity and thermal expansion.", "An instability between the calculated wavevectors could be missed, as could a weak one to a uniform strain.", "The Debye temperature is that of a Debye spectrum with the same mean frequency, and can lie far from the usual one, which rests on the sound waves.", "The dispersion's lines are in the reciprocal axes of the conventional cell, and run from Γ up to the wave that doubles the primitive cell. A point with * is interpolated, which is least sure for the lowest branches, and can make a real mode imaginary. At ζ = 0 the longitudinal modes have their shift for that direction. On a superlattice under 10 Å across, a low mode with * can be off by half or more, as one was in our test of HfVGe.", "Wavevectors q are in the reciprocal axes of the conventional cell.", "The values leave out spin–orbit coupling.", "The remaining notes are on the crystal's structure and ground state.", "The gap in r²SCAN is typically 20 to 30% too narrow, by our tests."], "values": {"has_imaginary_modes": false, "highest_frequency_cm-1": 774, "optical_frequencies_at_gamma_cm-1": [84, 104, 114, 129, 142, 153, 169, 207, 214, 220, 258, 271, 283, 297, 301, 302, 320, 330, 333, 340, 348, 352, 372, 422, 429, 431, 431, 438, 438, 468, 478, 488, 510, 540, 549, 561, 584, 588, 589, 597, 605, 612, 652, 743, 751], "highest_longitudinal_frequency_at_gamma_cm-1": 774, "frequencies_at_zone_boundary_cm-1": {"q = (1/2, 0, 0)": [53, 53, 85, 85, 87, 87, 141, 141, 146, 146, 198, 198, 264, 264, 275, 275, 297, 297, 299, 299, 339, 339, 340, 340, 377, 377, 380, 380, 434, 434, 450, 450, 502, 502, 518, 518, 526, 526, 567, 567, 580, 580, 609, 609, 701, 701, 768, 768], "q = (0, 0, 1/2)": [56, 56, 80, 80, 106, 106, 147, 147, 151, 151, 204, 204, 259, 259, 278, 278, 282, 282, 308, 308, 335, 335, 335, 335, 375, 375, 389, 389, 451, 451, 461, 461, 473, 473, 491, 491, 570, 570, 575, 575, 599, 599, 602, 602, 675, 675, 763, 763], "q = (1/2, 0, 1/2)": [74, 74, 90, 90, 100, 100, 143, 143, 146, 146, 194, 194, 273, 273, 279, 279, 291, 291, 292, 292, 333, 333, 337, 337, 394, 394, 396, 396, 404, 404, 447, 447, 510, 510, 518, 518, 524, 524, 563, 563, 592, 592, 608, 608, 707, 707, 763, 763], "q = (0, 1/2, 1/2)": [104, 104, 116, 116, 133, 133, 169, 169, 187, 187, 201, 201, 278, 278, 281, 281, 295, 295, 323, 323, 342, 342, 370, 370, 385, 385, 414, 414, 432, 432, 502, 502, 518, 518, 535, 535, 545, 545, 562, 562, 583, 583, 620, 620, 732, 732, 768, 768], "q = (0, 1/2, 0)": [110, 110, 117, 117, 142, 142, 157, 157, 186, 186, 191, 191, 278, 278, 282, 282, 290, 290, 329, 329, 348, 348, 372, 372, 387, 387, 420, 420, 433, 433, 497, 497, 517, 517, 529, 529, 552, 552, 581, 581, 582, 582, 600, 600, 726, 726, 768, 768], "q = (1/2, 1/2, 1/2)": [117, 117, 117, 117, 145, 145, 145, 145, 192, 192, 192, 192, 270, 270, 270, 270, 320, 320, 320, 320, 357, 357, 357, 357, 383, 383, 383, 383, 465, 465, 465, 465, 529, 529, 529, 529, 561, 561, 561, 561, 600, 600, 600, 600, 756, 756, 756, 756], "q = (1/2, 1/2, 0)": [120, 120, 120, 120, 148, 148, 148, 148, 182, 182, 182, 182, 271, 271, 271, 271, 323, 323, 323, 323, 353, 353, 353, 353, 393, 393, 393, 393, 458, 458, 458, 458, 534, 534, 534, 534, 569, 569, 569, 569, 587, 587, 587, 587, 755, 755, 755, 755]}, "dispersion_cm-1": {"(ζ, 0, 0)": {"ζ = 0": [0, 0, 0, 84, 104, 114, 129, 142, 153, 169, 207, 214, 220, 258, 272, 283, 297, 301, 302, 320, 330, 333, 340, 348, 352, 372, 429, 431, 431, 431, 438, 438, 468, 478, 510, 521, 540, 549, 561, 584, 588, 589, 597, 612, 644, 743, 751, 774], "ζ = 1/4*": [29, 52, 70, 75, 100, 105, 107, 143, 150, 175, 200, 205, 235, 259, 280, 284, 294, 299, 302, 304, 336, 337, 338, 345, 359, 372, 402, 409, 431, 434, 438, 457, 478, 492, 508, 520, 535, 554, 561, 568, 579, 587, 602, 612, 668, 727, 761, 772], "ζ = 1/2": [53, 53, 85, 85, 87, 87, 141, 141, 146, 146, 198, 198, 264, 264, 275, 275, 297, 297, 299, 299, 339, 339, 340, 340, 377, 377, 380, 380, 434, 434, 450, 450, 502, 502, 518, 518, 526, 526, 567, 567, 580, 580, 609, 609, 701, 701, 768, 768]}, "(0, ζ, 0)": {"ζ = 0": [0, 0, 0, 84, 104, 114, 129, 142, 153, 169, 207, 214, 258, 271, 273, 283, 297, 301, 302, 320, 330, 333, 340, 348, 372, 422, 429, 431, 431, 438, 438, 468, 478, 485, 488, 540, 549, 561, 584, 588, 589, 597, 605, 612, 652, 702, 743, 751], "ζ = 1/4*": [74, 74, 107, 112, 113, 131, 147, 157, 159, 164, 196, 205, 268, 280, 280, 281, 282, 298, 324, 332, 350, 354, 361, 361, 376, 392, 395, 419, 432, 458, 466, 482, 488, 493, 509, 548, 553, 562, 584, 586, 589, 592, 601, 608, 679, 720, 752, 755], "ζ = 1/2": [110, 110, 117, 117, 142, 142, 157, 157, 186, 186, 191, 191, 278, 278, 282, 282, 290, 290, 329, 329, 348, 348, 372, 372, 387, 387, 420, 420, 433, 433, 497, 497, 517, 517, 529, 529, 552, 552, 581, 581, 582, 582, 600, 600, 726, 726, 768, 768]}, "(0, 0, ζ)": {"ζ = 0": [0, 0, 0, 84, 104, 114, 129, 142, 153, 169, 207, 214, 220, 258, 271, 283, 300, 301, 302, 321, 330, 333, 340, 348, 352, 372, 422, 429, 431, 431, 438, 441, 478, 485, 488, 510, 549, 561, 584, 588, 589, 597, 605, 612, 652, 692, 751, 772], "ζ = 1/4*": [27, 47, 59, 91, 98, 101, 143, 144, 151, 162, 205, 210, 232, 264, 273, 278, 293, 294, 303, 316, 333, 335, 337, 341, 361, 376, 399, 407, 437, 448, 448, 466, 468, 482, 482, 506, 556, 566, 580, 587, 591, 594, 606, 610, 659, 687, 755, 770], "ζ = 1/2": [56, 56, 80, 80, 106, 106, 147, 147, 151, 151, 204, 204, 259, 259, 278, 278, 282, 282, 308, 308, 335, 335, 335, 335, 375, 375, 389, 389, 451, 451, 461, 461, 473, 473, 491, 491, 570, 570, 575, 575, 599, 599, 602, 602, 675, 675, 763, 763]}}, "density_of_states": {"bin_width_cm-1": 40, "percent_of_modes": [0, 2, 8, 7, 7, 1, 7, 8, 8, 9, 5, 5, 6, 6, 10, 4, 0, 2, 3, 3]}, "mean_frequency_cm-1": 383, "mean_frequency_by_element_cm-1": {"Mg": 318, "Hf": 167, "N": 523}, "debye_temperature_of_the_mean_frequency_K": 735, "widest_gap_cm-1": 23, "branch_groups": [{"branches": 44, "range_cm-1": [0, 621], "kinetic_energy_percent": {"N": 46, "Hf": 27, "Mg": 27}}, {"branches": 4, "range_cm-1": [644, 774], "kinetic_energy_percent": {"N": 96}}], "zero_point_energy_meV_per_atom": 71.2, "vibrational_free_energy_meV_per_atom": {"50 K": 71, "100 K": 70, "200 K": 62, "298 K": 48, "600 K": -32, "1000 K": -192}, "vibrational_entropy_J_per_K_mol_atoms": {"50 K": 1.0, "100 K": 3.9, "200 K": 10.9, "298 K": 17.4, "600 K": 32.2, "1000 K": 44.3}, "isochoric_heat_capacity_J_per_K_mol_atoms": {"50 K": 2.3, "100 K": 6.5, "200 K": 14.1, "298 K": 18.5, "600 K": 22.9, "1000 K": 24.2}, "isochoric_specific_heat_at_298_K_J_per_g_K": 0.32, "mean_on_site_force_constant_N_per_m": {"Mg": 154, "Hf": 398, "N": 242}, "rms_displacement_along_one_axis_at_298_K_Å": {"Mg": 0.071, "Hf": 0.056, "N": 0.068}, "rms_displacement_along_one_axis_at_0_K_Å": {"Mg": 0.049, "Hf": 0.027, "N": 0.051}, "rms_displacement_by_axis_at_298_K_Å": {"Mg": {"a": 0.075, "b": 0.065, "c": 0.074}, "Hf": {"a": 0.056, "b": 0.054, "c": 0.058}, "N": {"a": 0.071, "b": 0.062, "c": 0.071}}}, "structure": {"cell": {"a": 6.368, "b": 4.419, "c": 7.386}, "sites": [["Mg", "4c", 0.0783, 0.25, 0.1187], ["Hf", "4c", 0.0878, 0.25, 0.6304], ["N", "4c", 0.4157, 0.25, 0.632], ["N", "4c", 0.4206, 0.25, 0.1152]], "relaxed_in": "r²SCAN", "starting_structure": "a calculated one from the Alexandria database"}, "ground_state": {"method": "r²SCAN", "program": "dft", "energy_above_hull_meV_per_atom": 49, "magnetic_order": "none"}, "notes_on_the_results": {"notes": ["The zone's boundary is listed only where a wave doubles the cell. The softest mode there has 81% of its kinetic energy on Hf and 12% on N, and moves the atoms mostly along c.", "The remaining notes are on the crystal's structure and ground state.", "The crystal lies 49 meV per atom above another structure of this formula, one built by analogy with a form of MgZrN₂, in space group I4_1/amd."]}, "run_times": {"this_property": ["r²SCAN single point (16 atoms, 128 k-points): 20 s on 4 vCPUs (AMD EPYC).", "r²SCAN single point, 64 runs: from 11 s (16 atoms, 128 k-points) to 39 s (32 atoms, 64 k-points) on 16 vCPUs, summing to 26 min.", "r²SCAN DFPT permittivity and Born charges with their ground state (16 atoms, 72 k-points, further k-points of its own for the field's response): 35 s on 16 vCPUs (AMD EPYC).", "phonopy, phonon spectrum and thermal properties from given force constants (16 atoms): 4 s on 4 vCPUs (AMD EPYC).", "phonopy, phonon density of states from given force constants (16 atoms): 2 s on 4 vCPUs (AMD EPYC).", "phonopy, phonon dispersion from given force constants (16 atoms): 2 s on 4 vCPUs (AMD EPYC).", "Together these used 7.1 vCPU-hours."]}}